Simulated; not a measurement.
{"formula": "ScGa", "space_group": "Cmcm", "property": "orbital make-up of the electronic states", "method": {"name": "r²SCAN, with Löwdin's projections of the states", "program": "our DFT code", "known_error": "In our tests on 61 crystals, our DFT code and VASP agreed within 0.05 eV on a centre and 1 point on a share nine times in ten, but another choice of orbitals often changes a share by 10 to 60% of itself, and typically moves a centre by 0.1 eV, or by 0.3 for an early metal's d and 0.7 for a metal's p."}, "notes": ["Our DFT code projects the states on free atoms' orbitals, made orthogonal by Löwdin's method, and our own script averages over energy, so counts and shares are approximate.", "A shell's centre is the mean energy of the middle 80% of its filled states, over all its element's atoms, and its marks are the means around their 10% and 90% points. Its count includes its share of the bonds, so a formally empty shell has one too.", "Energies are from the Fermi level, and states are counted down to −17 eV. A shell may have gaps between its marks, so its centre is a mean and needn't be a level. Weight in a distant band can pull a mark far out, and the centre too.", "Densities of states are of both spins, and are converged to about 5%, except beside narrow peaks and in dips. Those at the Fermi level are averaged over about 0.1 eV, so beside a steep edge they take in its tail.", "The rest of the states lies in shells that aren't named, such as most elements' outer s, or in no orbital, as between the atoms. Most metals' empty p shells aren't projected on, so their neighbours' counts and shares take in part of that weight.", "The d shell of Sc is wide enough to take in part of the neighbours' states, so its weight in the filled states and at the Fermi level can be too high."], "caution": "The crystal's structure or ground state is in some doubt; see the notes after the results.", "values": {"filled_shells": {"Sc 3d": {"electrons_per_atom": 1.7, "centre_eV": -1.4, "lower_mark_eV": -5.0, "upper_mark_eV": -0.2}, "Ga 4s": {"electrons_per_atom": 1.1, "centre_eV": -6.41, "lower_mark_eV": -8.7, "upper_mark_eV": -3.0}, "Ga 4p": {"electrons_per_atom": 2.6, "centre_eV": -2.2, "lower_mark_eV": -6.2, "upper_mark_eV": -0.6}}, "states_at_the_fermi_level_per_eV_per_atom": 0.65, "mean_states_per_eV_per_atom_in_ranges_from_the_fermi_level": {"−1.5 to 0 eV": 0.78, "−0.3 to 0 eV": 0.58, "0 to 0.3 eV": 0.74, "0 to 1.5 eV": 0.64}, "shares_at_the_fermi_level_percent": {"Sc 3d": 74, "Ga 4p": 21, "Ga 4s": 1, "the rest": 4}, "states_at_the_fermi_level_per_eV_per_atom_of_its_element": {"Sc 3d": 0.96, "Ga 4s": 0.011, "Ga 4p": 0.27}}, "structure": {"cell": {"a": 4.039, "b": 10.174, "c": 3.876}, "sites": [["Sc", "4c", 0, 0.1381, 0.25], ["Ga", "4c", 0, 0.4199, 0.25]], "relaxed_in": "r²SCAN", "starting_structure": "a measured one from the Crystallography Open Database"}, "ground_state": {"method": "r²SCAN", "program": "our DFT code", "energy_above_hull_meV_per_atom": 0, "magnetic_order": "ferromagnetic", "kind_of_order_is_decided_in_this_method": false}, "notes_on_the_results": {"notes": ["Within 1.5 eV of the Fermi level the density of states, per eV and atom and averaged over about 0.1 eV, is highest (1.03) at −0.75 eV. Within 1.5 eV of the Fermi level it is lowest (0.53) at the upper end of that range.", "The remaining notes are on the crystal's structure and ground state.", "Learned potentials relaxed some other structures of this formula and put them higher, and DFT didn't calculate them, so one may still be lower.", "The magnetic order is undecided, since the lowest states are too close to rank with confidence. DFT often gives a metal weak moments that the real one lacks, so this one's may not be real."]}, "run_times": {"this_property": ["Our DFT code, r²SCAN single point with density of states (4 atoms, 900 k-points, 5,508-point k-mesh for the density of states, spin-polarised): 17 s on 16 vCPUs (AMD EPYC)."]}}